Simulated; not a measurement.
{"formula": "BaDy2PdO5", "space_group": "P4/mbm", "property": "point defect", "of": {"defect": "N on O's site", "site": ["O", "8k", 0.3591, 0.8591, 0.259]}, "method": {"name": "r²SCAN supercell at one k-point, searched from several starting structures in PBEsol, corrected for its size, and set against HSE06's band edges", "program": "VASP 6.6.1, with our DFT code for the band edges and the permittivity, and pydefect 0.10.1 for the correction", "known_error": "Twenty-four acceptors' levels were 0.26 eV from measured ones on average, and mostly too deep; formation energies were 0.5 eV off for Schottky and Frenkel pairs, nearly all in halides, and a like calculation of neutral oxygen vacancies was 0.8 eV off."}, "notes": ["Aligned by the mean electrostatic potential, HSE06's valence-band top lies 0.80 eV below r²SCAN's, and its conduction-band bottom 0.60 eV above r²SCAN's, whose gap is 2.49 eV with the supercell's settings. The 4f electrons of Dy are held in the core, so any band edge, level or trapping that they would bring is left out. Unless it is said below, a deep level stays put while those edges move, so its depth changes by that edge's shift.", "N₂ and O₂ are taken as no richer than at 1000 K and 1 bar, and all else is at 0 K.", "Each charge's spin was chosen at a k-point that splits degenerate levels, and in PBEsol unless another came close there, so a higher one may be the true one. Only the nearest neighbours are listed, so longer bonds may be left out. In such a compound of Pd, HSE06's gap may be too wide as well as too narrow, and the levels' depths err with it. The edges' error also passes into the formation energies of charged states, and of those with a shallow or localised carrier.", "The remaining notes are on the crystal's structure and ground state.", "Dy is calculated as trivalent, with its 4f electrons held in the core, so their moment and levels are left out. Its PAW file is pslibrary's, regenerated with an added f projector that was set by agreement with VASP.", "The gap in r²SCAN is usually too narrow, but the 4f levels that are left out, above all Pr's and Tb's, can really lie inside a wide gap, and make the real one narrower still."], "caution": "Some of these results are doubtful; see the notes after them.", "values": {"host_band_gap_eV": 3.89, "stable_charges": null, "transition_levels": [{"charges": "+1/0", "above_valence_band_eV": null, "below_conduction_band_eV": null}, {"charges": "0/-1", "above_valence_band_eV": 1.79, "below_conduction_band_eV": 2.09}], "formation_energy_with_fermi_level_at_valence_band_top_eV": {"+1": null, "0": 3.9, "-1": 5.69}, "formation_energy_with_fermi_level_in_mid_gap_eV": 3.75, "growth_for_these_energies": {"favours_the_defect": "most", "chemical_potentials_from_elements_at_0_K_eV": {"N": -1.03, "O": -1.53}, "in_equilibrium_with": ["N₂ gas at 1000 K and 1 bar", "elemental Pd", "solid Dy₂O₃ from the Materials Project", "solid Ba₂PdO₃ from the Materials Project"]}, "unpaired_electrons": {"+1": null, "0": 1, "-1": 0}, "capture_of_a_carrier": {"charge_before": 0, "captures": "electron", "zero_phonon_line_eV": 2.09, "relaxation_energy_eV": null, "mean_phonon_energy_meV": null, "huang_rhys_factor": null, "classical_barrier_to_nonradiative_capture_eV": null, "emission_peak_if_radiative_eV": null, "emission_width_at_300_K_eV": null}}, "structure": {"cell": {"a": 6.512, "c": 5.855}, "sites": [["Ba", "2a", 0, 0, 0], ["Dy", "4h", 0.1731, 0.6731, 0.5], ["Pd", "2d", 0, 0.5, 0], ["O", "2b", 0, 0, 0.5], ["O", "8k", 0.3591, 0.8591, 0.259]], "relaxed_in": "r²SCAN", "starting_structure": "a measured one from the Crystallography Open Database"}, "ground_state": {"method": "r²SCAN", "program": "our DFT code", "energy_above_hull_meV_per_atom": 0, "magnetic_order_without_4f_moments": "none"}, "notes_on_the_results": {"notes": ["Charges from +1 to −1 were calculated, in a supercell of 72 atoms whose images lie 10.9 Å apart. There, at one mean-value k-point, away from Γ, VASP relaxed ten defect structures with PBEsol, and then, with r²SCAN, the best at each charge that the defect held. A relaxation stops, often at its first step in the second functional, once it is predicted to gain under 4 meV more in the first or 8 meV in the second, and that gain is counted. One that runs out of steps may have up to 50 meV left. The size correction (after Kumagai and Oba) uses a static permittivity of 23. Of two sites it is on the one that is lowest at a charge of −1, by 1.18 eV in PBEsol. Its other charges were started only there, and on another site its levels may differ.", "At a charge of −1, it has 1 Pd at 1.97 Å, 3 Dy at 2.17 to 2.48 Å and 2 Ba at 2.88 Å, where O had 1 Pd at 2.00 Å, 3 Dy at 2.22 to 2.49 Å and 2 Ba at 2.93 Å. At a charge of 0, with one unpaired electron and 74% of the atoms' spin on one N and one Pd, it has 1 Pd at 1.91 Å, 3 Dy at 2.26 to 2.57 Å and 2 Ba at 2.91 Å, where O had 1 Pd at 2.00 Å, 3 Dy at 2.22 to 2.49 Å and 2 Ba at 2.93 Å. At a charge of +1, with two unpaired electrons and 76% of the atoms' spin on one N and one Pd, it has 1 Pd at 1.84 Å, 3 Dy at 2.38 to 2.73 Å and 2 Ba at 2.93 Å, where O had 1 Pd at 2.00 Å, 3 Dy at 2.22 to 2.49 Å and 2 Ba at 2.93 Å.", "At a charge of 0 the defect can capture an electron from the conduction-band bottom, which frees 2.09 eV. The energy that the atoms then give to phonons is too sensitive to the small forces that were left on the initial structure, so it isn't given, and nor is what follows from it. Any error in HSE06's gap passes into these energies. The electron is taken from its band's edge, though by this method it first traps itself in this crystal, by 0.88 eV, which would lower the zero-phonon line by as much.", "This method gives each carrier all of its band edge's move from r²SCAN to HSE06, or none of it, though a carrier may really take a part. Carriers that several atoms near the defect share are given none, which may leave the calculated state too low at a charge of +1 and 0. So the energy at a charge of +1 turns on that, and isn't settled. That leaves the list of stable charges and the level (+1/0) unsettled.", "With two or more holes, this defect may have a lower structure than the search found, since the atoms around it can then bond or move in more ways than were tried. So the values that this is likeliest to change aren't given, and the others are for the structures that were found."]}, "run_times": {"this_property": ["Our DFT code, r²SCAN single point (18 atoms, 36 k-points): 13 s on 4 vCPUs (Intel Xeon).", "Our DFT code, HSE06 single point with band energies (18 atoms, 36 k-points, bands at 6 k-points): 2.6 min on 16 vCPUs (Intel Xeon).", "Our DFT code, r²SCAN single point with band energies (18 atoms, 5×5×5 k-mesh, bands at 4 k-points): 21 s on 4 vCPUs (Intel Xeon).", "Our DFT code, r²SCAN DFPT Γ-point phonons, permittivity and Born charges with their ground state (18 atoms, 54 k-points, 96-point k-mesh for the field's response in a reduced basis): 4.4 min on 16 vCPUs (AMD EPYC).", "pydefect, finite-size charge corrections, 17 runs: 2 to 3 s each on 4 vCPUs (AMD EPYC), summing to 43 s.", "Its runs, timed or not, include those on the perfect crystal, and any on an element, but not those behind its hull of competing phases."]}}